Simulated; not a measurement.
{"formula": "Cu2Ga2Se7Cl8", "space_group": "C2/c", "property": "electric field gradients and quadrupole couplings", "method": {"name": "r²SCAN+rVV10", "program": "dft", "known_error": "In our tests on 74 crystals, 83 quadrupole couplings of various elements lay typically 10% from the measured ones, and within 25% four times in five, though small ones can be far off."}, "notes": ["The gradients are for atoms at rest. Vzz is the tensor's principal value of largest size. A coupling is the size of eQVzz/h, for the isotope's tabulated quadrupole moment Q (Stone, IAEA, INDC(NDS)-0833, 2021). A site's number counts its element's sites in the structure's order.", "The remaining notes are on the crystal's structure and ground state.", "r²SCAN+rVV10 puts Cu's and Ag's filled d levels too high, so such a compound's gap is typically 1 to 2 eV too narrow, and can close."], "caution": "Some of these results are doubtful; see the notes after them.", "values": {"sites": {"Cu": {"Vzz_1e21_V_per_m2": 1.54, "asymmetry": 0.6, "Vzz_axis": "at 58° to its shortest bond (to Cl)", "isotope": "63Cu", "quadrupole_coupling_size_MHz": 8.18, "highest_NQR_line_MHz": 4.33}, "Ga": {"Vzz_1e21_V_per_m2": 4.44, "asymmetry": 0.91, "isotope": "69Ga", "quadrupole_coupling_size_MHz": 18.3, "highest_NQR_line_MHz": 10.4}, "Se1": {"Vzz_1e21_V_per_m2": -64.4, "asymmetry": 0.45}, "Se2": {"Vzz_1e21_V_per_m2": -49.1, "asymmetry": 0.5}, "Se3": {"Vzz_1e21_V_per_m2": -60.8, "asymmetry": 0.38}, "Se4": {"Vzz_1e21_V_per_m2": -51.8, "asymmetry": 0.4}, "Cl1": {"Vzz_1e21_V_per_m2": 16.4, "asymmetry": 0.46, "isotope": "35Cl", "quadrupole_coupling_size_MHz": 32.4, "highest_NQR_line_MHz": 16.8}, "Cl2": {"Vzz_1e21_V_per_m2": 18.5, "asymmetry": 0.19, "isotope": "35Cl", "quadrupole_coupling_size_MHz": 36.5, "highest_NQR_line_MHz": 18.4}, "Cl3": {"Vzz_1e21_V_per_m2": 13.9, "asymmetry": 0.87, "isotope": "35Cl", "quadrupole_coupling_size_MHz": 27.5, "highest_NQR_line_MHz": 15.4}, "Cl4": {"Vzz_1e21_V_per_m2": 19.5, "asymmetry": 0.06, "isotope": "35Cl", "quadrupole_coupling_size_MHz": 38.6, "highest_NQR_line_MHz": 19.3}}}, "structure": {"cell": {"a": 9.094, "b": 16.108, "c": 14.353, "beta": 101.56}, "sites": [["Cu", "8f", 0.1374, 0.1069, 0.3722], ["Ga", "8f", 0.0025, 0.3098, 0.4997], ["Se", "4e", 0, 0.9182, 0.25], ["Se", "8f", 0.0586, 0.0102, 0.1362], ["Se", "8f", 0.0805, 0.5045, 0.6964], ["Se", "8f", 0.2465, 0.0972, 0.237], ["Cl", "8f", 0.0048, 0.2345, 0.3705], ["Cl", "8f", 0.0751, 0.2434, 0.6313], ["Cl", "8f", 0.1816, 0.4029, 0.4898], ["Cl", "8f", 0.2136, 0.3691, 0.0163]], "relaxed_in": "r²SCAN+rVV10", "starting_structure": "a calculated one from the Materials Cloud three-dimensional crystals database, as copied in the data set Massive Atomic Diversity"}, "ground_state": {"method": "r²SCAN+rVV10", "program": "dft", "energy_above_hull_meV_per_atom": 0, "magnetic_order": "none"}, "notes_on_the_results": {"notes": ["By Löwdin's projections, Cu's d orbitals hold 9.79 electrons, and dxy + dx²−y² − (dxz + dyz)/2 − dz² is −0.04, with z along the axis of Vzz. These counts move charge from anions to cations, so they compare only between sites with like neighbours, and to about 0.03 electron. A positive imbalance makes Vzz more positive, but uneven p orbitals, which aren't counted, often outweigh it.", "Where the asymmetry is near 1, Vzz's sign and axis say little."]}, "run_times": {"this_property": ["r²SCAN+rVV10 single point with electric field gradients (38 atoms, 40 k-points): 31 s on 16 vCPUs (AMD EPYC).", "r²SCAN+rVV10 single point (38 atoms, 40 k-points): 58 s on 16 vCPUs (AMD EPYC).", "Together these used 24 vCPU-minutes."]}}